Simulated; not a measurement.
{"formula": "Rh", "space_group": "Fm-3m", "property": "dilute substitutional solute", "of": {"solute": "Ga"}, "method": {"name": "r²SCAN supercell, relaxed in a fixed cell and corrected for its strain", "program": "dft", "known_error": "In pure non-magnetic metals, plain r²SCAN missed 22 measured heats of solution by 0.13 eV on average and up to 0.5, 32 changes of volume by 0.6 Å³ and up to 3.8, with transition metals' the worst, and 18 bindings with a vacancy by 0.07 eV and up to 0.2, and all three heats at saturation were 0.3 to 0.7 eV too high."}, "notes": ["One atom of Ga took the place of one of Rh in a supercell of 48 atoms that repeats every 9.3 Å, and the atoms were relaxed in the fixed cell.", "No site between the atoms was calculated. Each relaxation kept its starting symmetry, so a lower form with less would have been missed. Zero-point motion and the entropy of vibrations are left out."], "structure": {"cell": {"a": 3.8}, "sites": [["Rh", "4a", 0, 0, 0]], "relaxed_in": "r²SCAN", "starting_structure": "a measured one from the Crystallography Open Database"}, "values": {"replaces": "Rh", "heat_of_solution_from_its_element_eV": -1.24, "heat_of_solution_at_saturation_eV": 0.22, "change_of_volume_Å3_per_solute_atom": 0.2, "strongest_binding_with_a_neighbouring_vacancy_eV": 0.0}, "ground_state": {"method": "r²SCAN", "program": "dft", "energy_above_hull_meV_per_atom": 0, "magnetic_order": "none"}, "notes_on_the_results": {"notes": ["Its heat of solution is −1.24 eV, counted from α-Ga (space group Cmce), so dissolving it gives off heat. At saturation the heat is 0.22 eV, with a chemical potential, counted from the element at 0 K, of −1.46 eV for Ga, in equilibrium with solid Rh₂Ga from Alexandria. That heat depends on how stable solid Rh₂Ga really is, for which only a predicted structure was used. The higher that is, the less dissolves.", "Relaxing moves the nearest atoms: 12 Rh by under 0.01 Å on average. By the cell's stress and the host's bulk modulus, each atom of Ga would hardly change the crystal's volume, by 0.2 Å³. No moment was put on the solute.", "Its binding energy with a vacancy of Rh at 2.69 Å is 0.00 eV, which is too little to tell from none. There the Ga moves 0.08 Å towards the empty site. That is counted from the solute and the vacancy in cells of their own, with every cell corrected for its strain."]}, "run_times": {"this_property": ["Choice of a supercell: 4 s on 16 vCPUs (AMD EPYC).", "r²SCAN single point, 3 runs (1 atom, 12,096 k-points): 37 to 44 s each on 4 vCPUs (AMD EPYC), summing to 2.0 min.", "r²SCAN single point, 6 runs: from 54 s (48 atoms, 3×3×3 k-mesh, spin-polarised) to 5.1 min (47 atoms, 252 k-points) on 16 vCPUs (AMD EPYC), summing to 16 min.", "r²SCAN relaxation in a fixed cell, 6 runs (3×3×3 k-mesh): from 27 s (48 atoms, 4 steps) to 2.1 min (47 atoms, 5 steps) on 16 vCPUs (AMD EPYC), summing to 5.2 min.", "Together these used 5.7 vCPU-hours.", "Its runs, timed or not, include those on the perfect crystal, but not any shared ones behind its elements' energies and its competing phases."]}}